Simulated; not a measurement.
{"formula": "La5RhIn2", "space_group": "Pbam", "property": "relaxed structure and formation energy", "method": {"name": "r²SCAN", "program": "dft", "known_error": "On alloys and other crystals with few anions or none in our tests, it missed measured formation enthalpies by 0.05 eV per atom and volumes by 1.5% on average. Its competing phases and elements may have used any of our builds. Put on one zero, their energies agreed within 0.13 meV per atom in nine of ten, but about one magnetic run in fifty ended in another state."}, "notes": ["A learned potential took the relaxation's first steps, and DFT finished it. No distortion of lower symmetry was looked for, except any that an order of spins or orbitals brings, so the crystal may be unstable against one.", "The hull is built from a list of measured and predicted phases of these elements, in the same method. Most of those were relaxed by a learned potential and then loosely by DFT, which in a few left the potential's cell as it was.", "In our tests the cohesive energies of 22 transition metals missed by 0.4 eV per atom on average, and a compound carries its elements' errors in proportion.", "The states at the Fermi level are averaged over about 0.1 eV.", "A label such as La1 counts that element's sites, in the structure's order.", "The formation energy is relative to double hcp La, fcc Rh and tetragonal In.", "Our list of phases has no other structure of this formula, so none was compared."], "structure": {"cell": {"a": 8.217, "b": 12.659, "c": 4.96}, "sites": [["La", "2a", 0, 0, 0], ["La", "4g", 0.1301, 0.3016, 0], ["La", "4h", 0.1869, 0.5719, 0.5], ["Rh", "2c", 0, 0.5, 0], ["In", "4h", 0.0808, 0.8321, 0.5]], "relaxed_in": "r²SCAN", "before_relaxation": {"source": "a calculated one from the Alexandria database", "space_group": "Pbam", "cell": {"a": 8.148, "b": 12.655, "c": 4.975}, "sites": [["La", "2a", 0, 0, 0], ["La", "4g", 0.1297, 0.2986, 0], ["La", "4h", 0.186, 0.5718, 0.5], ["Rh", "2c", 0, 0.5, 0], ["In", "4h", 0.0829, 0.8331, 0.5]]}}, "values": {"formation_energy_eV_per_atom": -0.588, "energy_above_hull_meV_per_atom": 9, "cohesive_energy_eV_per_atom": 4.32, "band_gap_eV": 0.0, "states_at_fermi_level_per_eV_per_atom": 0.94, "unenhanced_sommerfeld_coefficient_mJ_per_K2_per_mol_of_atoms": 2.21, "density_g_per_cm3": 6.61, "volume_Å3_per_atom": 32.25, "magnetic_order": "none", "dimensions_of_bonding": 3, "is_polar": false, "nearest_neighbours_Å": {"La–Rh": 2.73, "La–In": 3.33}, "neighbours": {"La1": "4 In at 3.33 Å and 8 La (4 at 3.69, 2 at 3.94 and 2 at 3.97 Å)", "La2": "1 Rh at 2.73 Å, 4 In (2 at 3.46 and 2 at 3.47 Å) and 4 La (3 at 3.94 and 1 at 3.97 Å)", "La3": "2 Rh at 3.06 Å (108° apart), 3 In (1 at 3.41, 1 at 3.46 and 1 at 3.59 Å) and 5 La (1 at 3.57, 2 at 3.69 and 2 at 3.94 Å)", "Rh": "6 La (2 at 2.73 and 4 at 3.06 Å) [octahedron, uneven bonds, angles 72 to 108°]", "In": "9 La at 3.33 to 3.59 Å"}, "lowest_mixture_of_other_formulas": [{"formula": "La8RhIn3", "space_group": "P6_3mc", "share_of_atoms": 0.621, "formation_energy_eV_per_atom": -0.547, "structure_is_by_analogy": true}, {"formula": "La11Rh4In9", "space_group": "Cmmm", "share_of_atoms": 0.212, "formation_energy_eV_per_atom": -0.757, "structure_is_from": "Alexandria"}, {"formula": "La15Rh5In2", "space_group": "R3m", "share_of_atoms": 0.167, "formation_energy_eV_per_atom": -0.576, "structure_is_by_analogy": true}], "energy_above_that_mixture_meV_per_atom": 9}, "notes_on_the_results": {"notes": ["The relaxed crystal is itself among the listed phases, one from Alexandria.", "Weak moments appear on a coarse mesh of k-points, but not on the finest."]}, "run_times": {"relaxation_and_ground_state": ["The learned potential PET-MAD, first guess at the structure, which DFT may not use (16 atoms): 16 s on 4 vCPUs (AMD EPYC).", "r²SCAN single point, 2 runs (16 atoms): 23 s (60 k-points, light settings) and 85 s (24 k-points, spin-polarised) on 4 vCPUs (AMD EPYC).", "r²SCAN single point, 13 runs (16 atoms, spin-polarised): from 20 s (60 k-points, light settings) to 1.7 min (180 k-points) on 16 vCPUs, summing to 10 min.", "r²SCAN relaxation (16 atoms, 72 k-points, spin-polarised, 5 steps): 88 s on 16 vCPUs (AMD EPYC).", "r²SCAN single point with band energies (16 atoms, 96 k-points, bands at 102 k-points): 38 s on 16 vCPUs (AMD EPYC).", "Together these used 3.5 vCPU-hours."]}}